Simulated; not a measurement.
{"formula": "LaNpBr6", "space_group": "P-6", "property": "effective masses", "method": {"name": "r²SCAN+rVV10 without spin–orbit coupling or phonons, as the bare bands' conductivity masses, averaged over each edge's carriers at 300 K", "program": "The DFT code and BoltzTraP2 26.3.1"}, "notes": ["A carrier's mass is the harmonic mean over directions.", "The distance to the next band is the least at one k-point, among the states within 0.1 eV of the edge.", "The masses are averaged over magnetic domains.", "The moments are held in their order, which a real crystal may have lost at 300 K. Another order, even of nearly the same energy, can halve or double a heavy mass.", "Values are capped at 50 mₑ. A heavier mass is only rough, and the interpolation's noise can make it far too light.", "In reality an actinide's 5f bands are much changed by spin–orbit coupling and by correlation, which are left out, so the figures for any edge that is made of them are only a rough guide.", "The remaining notes are on the crystal's structure and ground state.", "A partly filled 5f shell has several states in r²SCAN, and a calculation can end in one that is up to 0.1 eV per atom above the lowest, with another gap and another ranking of the magnetic orders.", "The ground state's moments on neptunium are the spins alone, without the orbital moments that spin–orbit coupling brings. The real moments on neptunium, and their order, may be quite different, or they may vanish.", "r²SCAN puts the filled 5f levels of neptunium too high and the empty ones too low, so the real gap may be much wider than r²SCAN's, as it was by 1.5 to 2 eV in our tests of three dioxides.", "With spin–orbit coupling a gap in r²SCAN+rVV10 is usually too narrow, so it needn't be nearer the real one than the gap without.", "r²SCAN+rVV10 can choose the wrong magnetic order, or give one to a crystal that really has none."], "caution": "Some of these results are doubtful; see the notes after them.", "values": {"electron_mass_mₑ": "over 50", "electron_masses_by_direction_mₑ": {"in the ab plane": "over 50", "along c": "over 50"}, "electron_density_of_states_mass_mₑ": 34, "effective_density_of_conduction_states_at_300_K_per_cm3": 4.9e+21, "distance_to_the_next_conduction_band_of_its_spin_eV": 0.0, "hole_mass_mₑ": "over 50", "hole_masses_by_direction_mₑ": {"in the ab plane": "over 50", "along c": "over 50"}, "hole_density_of_states_mass_mₑ": 24, "effective_density_of_valence_states_at_300_K_per_cm3": 3e+21, "distance_to_the_next_valence_band_of_its_spin_eV": 0.0}, "structure": {"cell": {"a": 7.907, "c": 4.48}, "sites": [["La", "1a", 0, 0, 0], ["Np", "1d", "1/3", "2/3", 0.5], ["Br", "3j", 0.0538, 0.4224, 0], ["Br", "3k", 0.2847, 0.2509, 0.5]], "relaxed_in": "r²SCAN+rVV10", "starting_structure": "a calculated one from the Open Quantum Materials Database"}, "ground_state": {"method": "r²SCAN+rVV10", "program": "dft", "energy_above_hull_meV_per_atom": 27, "magnetic_order": "antiferromagnetic"}, "notes_on_the_results": {"notes": ["Electrons: 320 mₑ in the ab plane and 180 along c, with a harmonic mean of 260. Their density-of-states mass, with all bands and valleys, is 33.8 mₑ. At the edge's own wavevector, the next band of its spin lies 0.03 eV higher. Among the states within 0.1 eV of the edge, that vertical distance falls to zero.", "Holes: 130 mₑ in the ab plane and 100 along c, with a harmonic mean of 120. Their density-of-states mass, with all bands and valleys, is 24.4 mₑ. At the edge's own wavevector, the next band of its spin lies 0.03 eV lower. Among the states within 0.1 eV of the edge, that vertical distance falls to zero.", "HSE06 puts a band edge in another valley, so the masses may differ from these.", "The gap of these bands, 1.49 eV, is well under HSE06's, 3.77, so their edges may be other states than the real ones, or have other shapes.", "The magnetic cell is twice as large as the crystal's primitive cell. That folds the bands, so the next band can be the same one, brought from another wavevector."], "on_the_method": {"known_error": "We have no test on magnets or on bands as narrow as its electrons' and holes', whose masses depend strongly on the functional, and whose real carriers often hop as small polarons."}}, "run_times": {"this_property": ["r²SCAN+rVV10 single point with band energies, 5 runs (16 atoms, 180 k-points, spin-polarised): from 5.3 min (bands at 1 k-point) to 12 min (bands at 320 k-points) on 16 vCPUs (Intel Xeon), summing to 39 min.", "BoltzTraP2, band interpolation and Boltzmann transport (16 atoms, 12 bands, 40 irreducible k-points): 4 s on 4 vCPUs (AMD EPYC).", "Together these used 10 vCPU-hours."]}}